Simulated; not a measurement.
{"formula": "Au3SnP7", "space_group": "P2_1/m", "property": "shifts of the vibrations at Γ with pressure", "method": {"name": "harmonic modes at Γ, from force constants by perturbation theory in r²SCAN, in cells with 1% less and more volume, with the shape and atoms relaxed", "program": "The DFT code, with our own scripts for the modes and their slopes", "known_error": "In our tests on 14 insulators without moments, half of 62 measured slopes, all under 10 cm⁻¹ per GPa, were met within 0.4, and nine in ten within 1.1."}, "notes": ["A Grüneisen parameter is −d ln ν/d ln V, and a slope is that times the frequency over the bulk modulus, both at zero pressure and 0 K.", "Under 50 cm⁻¹ neither a Grüneisen parameter nor a slope counts as a value, since a small error in the forces can change them much.", "In our tests, two codes' Grüneisen parameters differed by up to 0.15 for lines above 170 cm⁻¹, and mostly by up to 0.4 for those from 90 to 150, and none under 90 was compared. For a line near 90 cm⁻¹ that pressure softens fast, they were −5.9 and −4.4.", "Polar modes are taken at their transverse frequencies.", "The cell's angles change too, so the axes' changes needn't add up to the volume's.", "The values leave out spin–orbit coupling."], "caution": "The crystal's structure or ground state is in some doubt; see the notes after the results.", "values": {"highest_mode_slope_cm-1_per_GPa": 5.1, "highest_mode_gruneisen_parameter": 1.04, "least_gruneisen_parameter_of_modes_from_50_cm-1": -0.1, "modes": [{"frequency_cm-1": 47, "symmetry": "Bg", "allowed_in": "Raman", "gruneisen_parameter": null, "slope_cm-1_per_GPa": null, "kinetic_energy_and_motion": "Au 98%"}, {"frequency_cm-1": 47, "symmetry": "Ag", "allowed_in": "Raman", "gruneisen_parameter": null, "slope_cm-1_per_GPa": null, "kinetic_energy_and_motion": "Au 91%"}, {"frequency_cm-1": 49, "symmetry": "Bu", "allowed_in": "infrared", "gruneisen_parameter": null, "slope_cm-1_per_GPa": null, "kinetic_energy_and_motion": "Au 97%"}, {"frequency_cm-1": 50, "symmetry": "Ag", "allowed_in": "Raman", "gruneisen_parameter": null, "slope_cm-1_per_GPa": null, "kinetic_energy_and_motion": "Au 82%"}, {"frequency_cm-1": 59, "symmetry": "Au", "allowed_in": "infrared", "gruneisen_parameter": 3.3, "slope_cm-1_per_GPa": 2.1, "kinetic_energy_and_motion": "Au 83%"}, {"frequency_cm-1": 60, "symmetry": "Au", "allowed_in": "infrared", "gruneisen_parameter": 1.7, "slope_cm-1_per_GPa": 1.1, "kinetic_energy_and_motion": "Au 83%, P 17%"}, {"frequency_cm-1": 63, "symmetry": "Ag", "allowed_in": "Raman", "gruneisen_parameter": 2.1, "slope_cm-1_per_GPa": 1.4, "kinetic_energy_and_motion": "Au 91%"}, {"frequency_cm-1": 71, "symmetry": "Bg", "allowed_in": "Raman", "gruneisen_parameter": 1.5, "slope_cm-1_per_GPa": 1.2, "kinetic_energy_and_motion": "Au 95%"}, {"frequency_cm-1": 72, "symmetry": "Au", "allowed_in": "infrared", "gruneisen_parameter": 3.7, "slope_cm-1_per_GPa": 2.8, "kinetic_energy_and_motion": "Au 89%"}, {"frequency_cm-1": 74, "symmetry": "Ag", "allowed_in": "Raman", "gruneisen_parameter": 0.8, "slope_cm-1_per_GPa": 0.7, "kinetic_energy_and_motion": "Au 79%, Sn 16%"}, {"frequency_cm-1": 76, "symmetry": "Bu", "allowed_in": "infrared", "gruneisen_parameter": 1.3, "slope_cm-1_per_GPa": 1.1, "kinetic_energy_and_motion": "Au 84%"}, {"frequency_cm-1": 77, "symmetry": "Bg", "allowed_in": "Raman", "gruneisen_parameter": 2.0, "slope_cm-1_per_GPa": 1.7, "kinetic_energy_and_motion": "Au 93%"}, {"frequency_cm-1": 78, "symmetry": "Bg", "allowed_in": "Raman", "gruneisen_parameter": 2.0, "slope_cm-1_per_GPa": 1.7, "kinetic_energy_and_motion": "Au 86%"}, {"frequency_cm-1": 83, "symmetry": "Bu", "allowed_in": "infrared", "gruneisen_parameter": 3.2, "slope_cm-1_per_GPa": 2.8, "kinetic_energy_and_motion": "Au 80%"}, {"frequency_cm-1": 87, "symmetry": "Ag", "allowed_in": "Raman", "gruneisen_parameter": 2.9, "slope_cm-1_per_GPa": 2.6, "kinetic_energy_and_motion": "Au 88%"}, {"frequency_cm-1": 96, "symmetry": "Au", "allowed_in": "infrared", "gruneisen_parameter": 2.1, "slope_cm-1_per_GPa": 2.2, "kinetic_energy_and_motion": "Sn 46%, Au 45%"}, {"frequency_cm-1": 104, "symmetry": "Bu", "allowed_in": "infrared", "gruneisen_parameter": 2.2, "slope_cm-1_per_GPa": 2.4, "kinetic_energy_and_motion": "Au 44%, Sn 42%"}, {"frequency_cm-1": 104, "symmetry": "Ag", "allowed_in": "Raman", "gruneisen_parameter": 1.7, "slope_cm-1_per_GPa": 1.9, "kinetic_energy_and_motion": "Sn 61%, Au 22%, P 17%"}, {"frequency_cm-1": 113, "symmetry": "Bg", "allowed_in": "Raman", "gruneisen_parameter": 1.7, "slope_cm-1_per_GPa": 2.0, "kinetic_energy_and_motion": "Sn 78%"}, {"frequency_cm-1": 143, "symmetry": "Bu", "allowed_in": "infrared", "gruneisen_parameter": 1.4, "slope_cm-1_per_GPa": 2.1, "kinetic_energy_and_motion": "Sn 54%, P 33%"}, {"frequency_cm-1": 143, "symmetry": "Au", "allowed_in": "infrared", "gruneisen_parameter": 0.8, "slope_cm-1_per_GPa": 1.2, "kinetic_energy_and_motion": "P 73%, Sn 20%"}, {"frequency_cm-1": 145, "symmetry": "Ag", "allowed_in": "Raman", "gruneisen_parameter": 2.0, "slope_cm-1_per_GPa": 3.0, "kinetic_energy_and_motion": "Sn 63%, Au 27%"}, {"frequency_cm-1": 153, "symmetry": "Ag", "allowed_in": "Raman", "gruneisen_parameter": 0.6, "slope_cm-1_per_GPa": 1.1, "kinetic_energy_and_motion": "P 86%"}, {"frequency_cm-1": 155, "symmetry": "Bu", "allowed_in": "infrared", "gruneisen_parameter": 2.3, "slope_cm-1_per_GPa": 3.8, "kinetic_energy_and_motion": "P 51%, Au 34%"}, {"frequency_cm-1": 159, "symmetry": "Bg", "allowed_in": "Raman", "gruneisen_parameter": -0.1, "slope_cm-1_per_GPa": -0.1, "kinetic_energy_and_motion": "P 98%"}, {"frequency_cm-1": 162, "symmetry": "Au", "allowed_in": "infrared", "gruneisen_parameter": 1.4, "slope_cm-1_per_GPa": 2.4, "kinetic_energy_and_motion": "P 83%, Au 17%"}, {"frequency_cm-1": 171, "symmetry": "Bu", "allowed_in": "infrared", "gruneisen_parameter": 1.48, "slope_cm-1_per_GPa": 2.7, "kinetic_energy_and_motion": "P 62%, Sn 25%"}, {"frequency_cm-1": 175, "symmetry": "Bg", "allowed_in": "Raman", "gruneisen_parameter": 0.83, "slope_cm-1_per_GPa": 1.5, "kinetic_energy_and_motion": "P 99%"}, {"frequency_cm-1": 199, "symmetry": "Au", "allowed_in": "infrared", "gruneisen_parameter": 2.32, "slope_cm-1_per_GPa": 4.9, "kinetic_energy_and_motion": "P 87%"}, {"frequency_cm-1": 204, "symmetry": "Bg", "allowed_in": "Raman", "gruneisen_parameter": 1.27, "slope_cm-1_per_GPa": 2.8, "kinetic_energy_and_motion": "P 89%"}, {"frequency_cm-1": 207, "symmetry": "Ag", "allowed_in": "Raman", "gruneisen_parameter": 1.04, "slope_cm-1_per_GPa": 2.3, "kinetic_energy_and_motion": "P 85%"}, {"frequency_cm-1": 225, "symmetry": "Bg", "allowed_in": "Raman", "gruneisen_parameter": 1.25, "slope_cm-1_per_GPa": 3.0, "kinetic_energy_and_motion": "P 97%"}, {"frequency_cm-1": 225, "symmetry": "Au", "allowed_in": "infrared", "gruneisen_parameter": 0.71, "slope_cm-1_per_GPa": 1.7, "kinetic_energy_and_motion": "P 93%"}, {"frequency_cm-1": 230, "symmetry": "Bu", "allowed_in": "infrared", "gruneisen_parameter": 2.09, "slope_cm-1_per_GPa": 5.1, "kinetic_energy_and_motion": "P 94%"}, {"frequency_cm-1": 238, "symmetry": "Ag", "allowed_in": "Raman", "gruneisen_parameter": 1.23, "slope_cm-1_per_GPa": 3.1, "kinetic_energy_and_motion": "P 93%"}, {"frequency_cm-1": 275, "symmetry": "Ag", "allowed_in": "Raman", "gruneisen_parameter": 0.95, "slope_cm-1_per_GPa": 2.8, "kinetic_energy_and_motion": "P 98%"}, {"frequency_cm-1": 286, "symmetry": "Bu", "allowed_in": "infrared", "gruneisen_parameter": 0.47, "slope_cm-1_per_GPa": 1.4, "kinetic_energy_and_motion": "P 98%"}, {"frequency_cm-1": 289, "symmetry": "Bg", "allowed_in": "Raman", "gruneisen_parameter": 1.9, "slope_cm-1_per_GPa": 5.9, "kinetic_energy_and_motion": "P 93%"}, {"frequency_cm-1": 293, "symmetry": "Ag", "allowed_in": "Raman", "gruneisen_parameter": 1.91, "slope_cm-1_per_GPa": 6.0, "kinetic_energy_and_motion": "P 95%"}, {"frequency_cm-1": 315, "symmetry": "Bu", "allowed_in": "infrared", "gruneisen_parameter": 1.75, "slope_cm-1_per_GPa": 5.9, "kinetic_energy_and_motion": "P 96%"}, {"frequency_cm-1": 321, "symmetry": "Ag", "allowed_in": "Raman", "gruneisen_parameter": 1.71, "slope_cm-1_per_GPa": 5.9, "kinetic_energy_and_motion": "P 95%"}, {"frequency_cm-1": 322, "symmetry": "Au", "allowed_in": "infrared", "gruneisen_parameter": 1.44, "slope_cm-1_per_GPa": 4.9, "kinetic_energy_and_motion": "P 96%"}, {"frequency_cm-1": 337, "symmetry": "Bg", "allowed_in": "Raman", "gruneisen_parameter": 1.47, "slope_cm-1_per_GPa": 5.3, "kinetic_energy_and_motion": "P 97%"}, {"frequency_cm-1": 338, "symmetry": "Bu", "allowed_in": "infrared", "gruneisen_parameter": 1.35, "slope_cm-1_per_GPa": 4.9, "kinetic_energy_and_motion": "P 97%"}, {"frequency_cm-1": 343, "symmetry": "Au", "allowed_in": "infrared", "gruneisen_parameter": 1.28, "slope_cm-1_per_GPa": 4.7, "kinetic_energy_and_motion": "P 98%"}, {"frequency_cm-1": 347, "symmetry": "Ag", "allowed_in": "Raman", "gruneisen_parameter": 1.48, "slope_cm-1_per_GPa": 5.5, "kinetic_energy_and_motion": "P 96%"}, {"frequency_cm-1": 355, "symmetry": "Bu", "allowed_in": "infrared", "gruneisen_parameter": 1.46, "slope_cm-1_per_GPa": 5.5, "kinetic_energy_and_motion": "P 96%"}, {"frequency_cm-1": 386, "symmetry": "Ag", "allowed_in": "Raman", "gruneisen_parameter": 1.22, "slope_cm-1_per_GPa": 5.0, "kinetic_energy_and_motion": "P 100%; stretches P–P"}, {"frequency_cm-1": 400, "symmetry": "Bg", "allowed_in": "Raman", "gruneisen_parameter": 1.08, "slope_cm-1_per_GPa": 4.6, "kinetic_energy_and_motion": "P 100%; stretches P–P"}, {"frequency_cm-1": 406, "symmetry": "Bu", "allowed_in": "infrared", "gruneisen_parameter": 1.1, "slope_cm-1_per_GPa": 4.8, "kinetic_energy_and_motion": "P 99%"}, {"frequency_cm-1": 413, "symmetry": "Au", "allowed_in": "infrared", "gruneisen_parameter": 1.06, "slope_cm-1_per_GPa": 4.7, "kinetic_energy_and_motion": "P 100%; stretches P–P"}, {"frequency_cm-1": 435, "symmetry": "Au", "allowed_in": "infrared", "gruneisen_parameter": 1.26, "slope_cm-1_per_GPa": 5.8, "kinetic_energy_and_motion": "P 100%; stretches P–P"}, {"frequency_cm-1": 441, "symmetry": "Bg", "allowed_in": "Raman", "gruneisen_parameter": 1.23, "slope_cm-1_per_GPa": 5.8, "kinetic_energy_and_motion": "P 100%; stretches P–P"}, {"frequency_cm-1": 441, "symmetry": "Ag", "allowed_in": "Raman", "gruneisen_parameter": 1.03, "slope_cm-1_per_GPa": 4.9, "kinetic_energy_and_motion": "P 100%; stretches P–P"}, {"frequency_cm-1": 442, "symmetry": "Bu", "allowed_in": "infrared", "gruneisen_parameter": 1.03, "slope_cm-1_per_GPa": 4.9, "kinetic_energy_and_motion": "P 100%; stretches P–P"}, {"frequency_cm-1": 448, "symmetry": "Bu", "allowed_in": "infrared", "gruneisen_parameter": 1.26, "slope_cm-1_per_GPa": 6.0, "kinetic_energy_and_motion": "P 100%; stretches P–P"}, {"frequency_cm-1": 449, "symmetry": "Au", "allowed_in": "infrared", "gruneisen_parameter": 1.15, "slope_cm-1_per_GPa": 5.5, "kinetic_energy_and_motion": "P 100%; stretches P–P"}, {"frequency_cm-1": 455, "symmetry": "Ag", "allowed_in": "Raman", "gruneisen_parameter": 1.19, "slope_cm-1_per_GPa": 5.8, "kinetic_energy_and_motion": "P 100%; stretches P–P"}, {"frequency_cm-1": 455, "symmetry": "Bg", "allowed_in": "Raman", "gruneisen_parameter": 1.02, "slope_cm-1_per_GPa": 5.0, "kinetic_energy_and_motion": "P 100%; stretches P–P"}, {"frequency_cm-1": 455, "symmetry": "Au", "allowed_in": "infrared", "gruneisen_parameter": 1.19, "slope_cm-1_per_GPa": 5.8, "kinetic_energy_and_motion": "P 100%; stretches P–P"}, {"frequency_cm-1": 456, "symmetry": "Bg", "allowed_in": "Raman", "gruneisen_parameter": 1.25, "slope_cm-1_per_GPa": 6.1, "kinetic_energy_and_motion": "P 100%; stretches P–P"}, {"frequency_cm-1": 461, "symmetry": "Ag", "allowed_in": "Raman", "gruneisen_parameter": 1.0, "slope_cm-1_per_GPa": 4.9, "kinetic_energy_and_motion": "P 100%; stretches P–P"}, {"frequency_cm-1": 461, "symmetry": "Bu", "allowed_in": "infrared", "gruneisen_parameter": 1.04, "slope_cm-1_per_GPa": 5.1, "kinetic_energy_and_motion": "P 100%; stretches P–P"}], "bulk_modulus_GPa": 94, "percent_change_of_axes_for_1_percent_of_volume": {"a": 0.32, "b": 0.39, "c": 0.3}}, "structure": {"cell": {"a": 6.331, "b": 11.06, "c": 6.449, "beta": 108.72}, "sites": [["Au", "2e", 0.0715, 0.25, 0.3157], ["Au", "4f", 0.3146, 0.6, 0.6881], ["Sn", "2e", 0.69, 0.25, 0.9585], ["P", "2e", 0.2635, 0.25, 0.7146], ["P", "4f", 0.1653, 0.0788, 0.8337], ["P", "4f", 0.2004, 0.5882, 0.2908], ["P", "4f", 0.2812, 0.0917, 0.195]], "relaxed_in": "r²SCAN", "starting_structure": "a calculated one from the Materials Project"}, "ground_state": {"method": "r²SCAN", "program": "dft", "energy_above_hull_meV_per_atom": 0, "magnetic_order": "none"}, "notes_on_the_results": {"notes": ["A separate calculation of its harmonic spectrum, by frozen waves, found no imaginary mode at its own wavevectors.", "The remaining notes are on the crystal's structure and ground state.", "In r²SCAN, a gap as narrow as this crystal's is often half the real one, or less."]}, "run_times": {"this_property": ["r²SCAN relaxation in a fixed cell, 7 runs (22 atoms, 108 k-points): from 16 s (1 step) to 44 s (5 steps) on 16 vCPUs (AMD EPYC), summing to 3.5 min.", "r²SCAN DFPT Γ-point phonons with their ground state, 4 runs (22 atoms): from 3.1 min (108 k-points) to 16 min (360 k-points) on 16 vCPUs (Intel Xeon), summing to 43 min.", "Together these used 12 vCPU-hours."]}}